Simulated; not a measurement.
{"formula": "TiTaWRu", "space_group": "P4mm", "property": "optical response and colour of a metal", "method": {"name": "r²SCAN", "program": "dft", "known_error": "In our tests on 21 metals, its reflectance near 633 nm missed the measured one by 4 percentage points in the median, but by 19 to 28 in copper, TiN and AuAl₂, and in an earlier test by 38 in VN."}, "notes": ["The spectrum is that of independent particles, without local fields or spin–orbit coupling. The free electrons' damping isn't calculated, but taken as 0.1 eV. The transitions between bands are smeared by 0.1 eV, and their lifetimes, which would smooth peaks and dips, are left out.", "A reflectance is a flat surface's at normal incidence, and the colour is that of its mirror reflection in daylight. They and ε are means over polarisations. The film is free-standing and has that mean ε, and the sunlight is AM1.5G. The sphere is far smaller than the wavelength, and a value for a range is a mean over photon energy.", "The lowest plasmon is taken as the first energy at which ε₁ rises through zero with an ε₂ under 2, or under 5 if that zero is sharp. The strongest peak of energy loss can lie far higher. Over 8 eV ε₁ often grazes zero, so the plasmon can be many eV wide, and another zero could have counted. Its energy hasn't been tested against measurement."], "values": {"unscreened_plasma_energy_of_free_electrons_eV": 5.56, "least_unscreened_plasma_energy_over_polarisations_eV": 4.98, "polarisation_of_plasmon_and_onset": "across c", "lowest_plasmon_eV": 16.13, "interband_onset_eV": null, "reflectance_percent": {"450 nm": 55, "550 nm": 57, "633 nm": 59, "650 nm": 59}, "permittivity_at_633_nm": {"ε1": 1.2, "ε2": 29}, "interband_ε2": {"0.5 eV": 45, "0.75 eV": 36, "1 eV": 31, "1.25 eV": 30, "1.5 eV": 32, "2 eV": 28, "3 eV": 19, "5 eV": 17}, "colour_CIELAB": {"L*": 80, "a*": 1, "b*": 3, "C*": 3}, "sunlight_absorbed_by_an_opaque_piece_percent": 39, "daylight_through_a_10_nm_film_percent": 17, "width_of_hyperbolic_range_eV": 0.0, "absorption_of_a_small_sphere_in_water_um2_per_um3": {"400 to 700 nm": 11, "700 to 1350 nm": 4.2}, "mean_interband_ε2_from_800_to_2500_nm": 33}, "structure": {"cell": {"a": 3.149, "c": 6.347}, "sites": [["Ti", "1a", 0, 0, 0], ["Ta", "1a", 0, 0, 0.4942], ["W", "1b", 0.5, 0.5, 0.7519], ["Ru", "1b", 0.5, 0.5, 0.2462]], "relaxed_in": "r²SCAN", "starting_structure": "a calculated one from the Alexandria database"}, "ground_state": {"method": "r²SCAN", "program": "dft", "energy_above_hull_meV_per_atom": 99, "magnetic_order": "none"}, "notes_on_the_results": {"notes": ["The free electrons' plasma energy is 5.56 eV (5.8 across c and 5.0 along c). The plasmon is given for light polarised across c, where the crystal conducts best. That polarisation's ε₁ first rises through zero at 1.21 eV, but with an ε₂ of 36 that is too damped to count as a plasmon. The lowest zero that is sharp, or has little loss, is the plasmon at 16.13 eV.", "Up to 8 eV, the mean ε₂ of the transitions between bands has a local peak of 21 at 4.0 eV. For light polarised across c, the ε₂ of the transitions between bands is already over 1 at 0.3 eV, the lowest energy that is looked at, so no onset is given. A clear window, in which it stays under 1 just above the plasmon, is looked for only where the plasmon lies under 5 eV.", "At 633 nm, by axis, ε is −1.7 + 30i across c and 6.9 + 29i along c. Depending on the polarisation, it reflects 61% across c and 57% along c, a contrast of 4 points.", "The absorption of a small sphere of it in water has no strong, clear peak between 0.5 and 5 eV, but rises to 32 μm² per μm³ by 5 eV. The sphere's plasmon needs ε₁ near −3.5 and a small ε₂.", "From 1.84 eV to 2.51 eV, ε₁ is negative for one polarisation and positive for another, and that is the widest of several such stretches. But to count as hyperbolic it has to be larger in size than ε₂ in both, and no such range is 0.05 eV wide. Within that stretch it comes nearest at 2.16 eV, where ε is −2.9 + 25i across c and 4.9 + 27i along c."]}, "run_times": {"this_property": ["r²SCAN single point with independent-particle optics (4 atoms, 968 k-points, 484-point k-mesh for the optics, 68 bands, k·p interpolation between the k-points): 32 s on 4 vCPUs (AMD EPYC)."]}}